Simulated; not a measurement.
{"material": "amorphous Ge₃₆As₁₈Te₄₆", "nominal_atomic_percent": {"As": 18.0, "Ge": 36.0, "Te": 46.0}, "how_its_cells_were_made": "A learned potential (a NEP) cooled 6 melts of about 100 atoms (starting temperature 1200 K) at 0.7 K/ps, under 0.3 GPa, and another, PET-MAD, annealed them. VASP, in r²SCAN+rVV10 without spin, then relaxed each glass's atoms and volume at 0 K. The melts were cooled under a load, which was chosen to bring six trial glasses near their measured densities. So fast a quench leaves more disorder than a real glass has, and the composition may really crystallise or unmix.", "cell": "Number 3 of 6. One cell's values scatter about the glass's.", "atoms_in_the_cell": {"As": 18, "Ge": 36, "Te": 46}, "structure": {"method": "A learned potential's quench, last relaxed in r²SCAN+rVV10 by our DFT code.", "cubic_cell_side_angstrom": 14.6, "positions_angstrom": {"As": [[4.87, 12.53, 2.13], [10.3, 3.51, 11.59], [14.42, 8.95, 3.43], [6.73, 8.51, 11.38], [3.68, 0.25, 14.11], [2.59, 11.7, 11.75], [11.04, 0.23, 11.51], [11.69, 1.42, 0.04], [11.5, 3.7, 13.78], [8.87, 1.46, 11.91], [4.99, 14.12, 5.92], [11.73, 11.38, 9.3], [3.81, 0.18, 2.01], [3.04, 9.41, 12.69], [4.47, 13.35, 8.22], [10.66, 14.43, 7.38], [12.05, 2.2, 10.36], [12.53, 8.33, 7.22]], "Ge": [[3.9, 3.3, 4.95], [12.38, 8.85, 4.82], [0.53, 2.3, 12.03], [5.44, 10.01, 12.86], [13.65, 13.34, 11.55], [13.89, 4.61, 13.3], [8.09, 6.14, 0.03], [5.0, 4.9, 1.39], [8.75, 8.93, 9.47], [5.36, 7.27, 9.59], [12.14, 7.66, 13.54], [13.68, 9.62, 13.63], [1.76, 6.41, 7.58], [13.54, 11.22, 2.87], [13.51, 0.26, 5.06], [8.82, 10.29, 13.4], [2.22, 12.81, 13.93], [11.66, 2.14, 2.39], [6.04, 1.24, 2.15], [14.33, 2.67, 5.34], [4.17, 3.57, 12.45], [9.16, 3.87, 0.35], [4.38, 12.2, 4.55], [1.32, 9.58, 5.26], [8.86, 5.01, 7.57], [5.36, 10.05, 5.23], [10.71, 2.12, 8.24], [2.41, 2.45, 8.36], [6.43, 6.54, 12.77], [13.03, 5.9, 6.82], [13.01, 11.51, 0.47], [10.37, 13.43, 9.6], [7.76, 11.85, 7.64], [2.06, 11.92, 5.26], [8.84, 8.13, 5.77], [9.25, 1.42, 14.33]], "Te": [[3.52, 8.17, 4.91], [6.15, 2.9, 0.15], [8.07, 14.33, 1.39], [10.05, 10.47, 7.4], [0.31, 9.22, 7.69], [9.61, 3.73, 2.88], [2.94, 7.98, 10.5], [0.51, 5.85, 5.21], [7.58, 13.73, 5.84], [10.8, 9.68, 11.09], [14.27, 13.66, 14.23], [8.14, 2.64, 8.31], [1.91, 12.75, 7.73], [10.72, 7.0, 4.09], [3.96, 4.5, 7.3], [7.57, 9.71, 3.96], [2.19, 1.4, 5.39], [7.14, 6.05, 6.0], [2.16, 4.06, 10.75], [11.26, 14.57, 3.76], [11.39, 11.22, 4.29], [4.65, 1.17, 9.19], [9.99, 6.55, 9.31], [6.88, 6.38, 2.33], [13.22, 13.91, 7.52], [6.37, 2.56, 4.39], [1.06, 8.07, 14.44], [14.1, 2.94, 2.67], [0.54, 13.27, 3.52], [11.12, 4.01, 6.28], [1.97, 2.25, 14.35], [6.58, 9.78, 0.53], [3.98, 6.05, 13.83], [1.35, 14.55, 10.84], [13.47, 6.4, 0.89], [2.92, 4.63, 2.91], [14.46, 10.68, 11.39], [5.8, 10.12, 7.8], [12.93, 6.32, 11.42], [5.22, 12.51, 12.19], [2.81, 11.12, 1.28], [7.88, 12.86, 10.04], [14.33, 4.93, 8.83], [6.29, 4.8, 10.86], [10.48, 12.06, 0.24], [9.84, 8.18, 0.27]]}}, "density": {"method": "The volume that VASP's r²SCAN+rVV10 gave after the learned potential's quench.", "known_error": "It was about 4% under the measured density in 32 chalcogenide glasses and films.", "g_per_cm3": 5.25}, "thermal_conductivity": {"method": "Calculated by the harmonic theory of Allen and Feldman, in r²SCAN+rVV10 without spin, by our plane-wave PAW DFT code. That relaxed the cell's atoms again at its volume, to 0.003 eV/Å, and found its force constants by perturbation theory, at 300 eV and Γ. They were interpolated to 4×4×4 wavevectors, with the long-ranged forces of the Born charges. A mode's diffusivity sums its couplings to the others by the heat flux, and we gave that sum's delta function a Gaussian's standard deviation of 0.35 meV, which is four spacings of the lower half of the modes. The modes have Bose–Einstein statistics, and the structure is frozen at every temperature. Anharmonicity, the long free paths of sound waves, any electrons' heat and a film's interfaces are left out.", "known_error": "It usually reads low, and it failed its check on changes. For about 35 chalcogenide glasses and films at room temperature, it gave a median of about 0.75 of the measured value, and 0.6 to 1.15 for eight in ten. Most bulk selenides read about 0.7, as did Ge₂Sb₂Te₅, the best-measured film, while one laboratory's films and two Te-rich glasses mostly read high. It followed the changes among bulk Ge–Ga–Se glasses, but among like tellurides it did worse than assuming none. Other temperatures are unchecked, and many such glasses soften or crystallise below 600 K.", "at_300_k_w_per_m_k": 0.143, "along_x_y_and_z_at_300_k_w_per_m_k": [0.148, 0.157, 0.125], "by_temperature_w_per_m_k": {"100 K": 0.133, "150 K": 0.139, "200 K": 0.142, "250 K": 0.143, "300 K": 0.143, "400 K": 0.144, "500 K": 0.144, "600 K": 0.145}}, "dielectric_response": {"method": "Perturbation theory in r²SCAN+rVV10 by our DFT code, on one shifted k-point, with the ions' part from the harmonic modes at Γ. One soft mode can dominate that part in a cell.", "known_error": "These weren't checked against measurements, and defect levels in a quenched cell's gap can inflate them. In 99 chalcogenide cells the electronic constant was a median 6% above that of a method in VASP, and the static one 9%. In this cell, the program warned that the k-points may be too few for this response.", "electronic_dielectric_constant": 15.5, "static_dielectric_constant": 24.0, "mean_born_charges_e": {"As": 0.0, "Ge": 1.81, "Te": -1.42}}, "run_times": ["r²SCAN+rVV10 relaxation, perturbation theory with a field and Allen–Feldman sums in our DFT code (100 atoms): 1,171 s on 16 vCPUs (AMD EPYC)."]}